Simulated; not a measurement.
{"formula": "CoRhIO6", "space_group": "P-31c", "property": "magnetic ground state among collinear orders", "method": {"name": "r²SCAN", "program": "dft", "known_error": "On insulators without a U in our tests, it told rightly whether a magnet has a net moment or is an antiferromagnet in 124 of 135, missed measured ordered moments by 0.4 μB on average, and gave an order to 9 of 22 that really have none. Its competing phases and elements may have used any of our builds. Put on one zero, their energies agreed within 0.13 meV per atom in nine of ten, but about one magnetic run in fifty ended in another state."}, "notes": ["The moments are spins alone, and a site's is that within a sphere whose radius is about 0.4 of its atom's shortest bond.", "The values with spin–orbit coupling rest on a further run, with no atom moved and the spins started along c. All the others leave it out."], "caution": "Some of these results are doubtful; see the notes after them.", "values": {"magnetic_order": "antiferromagnetic", "kind_of_order_is_decided_in_this_method": true, "net_moment_μB_per_formula_unit": 0.0, "site_moments_μB": {"Co": [2.59, -2.59]}, "with_spin_orbit": {"sizes_of_spin_moments_μB": {"Co": 2.59}}, "without_it_on_the_same_k_points": {"sizes_of_spin_moments_μB": {"Co": 2.59}}, "list_of_orders": [{"order": "the ground state's order (spins opposed in all of the Co–Co pairs at 4.40 Å and none at 5.10 Å)", "energy_meV_per_magnetic_atom": -6.7}, {"order": "spins opposed in none of the Co–Co pairs at 4.40 Å and 2/3 at 5.10 Å", "energy_meV_per_magnetic_atom": -4.9}, {"order": "spins opposed in half of the Co–Co pairs at 4.40 Å and 2/3 at 5.10 Å", "energy_meV_per_magnetic_atom": -3.8}, {"order": "spins opposed in half of the Co–Co pairs at 4.40 Å and none at 5.10 Å", "energy_meV_per_magnetic_atom": -3.4}, {"order": "parallel spins", "energy_meV_per_magnetic_atom": 0}]}, "structure": {"cell": {"a": 5.1, "c": 8.803}, "sites": [["Co", "2b", 0, 0, 0], ["Rh", "2c", "1/3", "2/3", 0.25], ["I", "2d", "2/3", "1/3", 0.25], ["O", "12i", 0.0137, 0.3548, 0.6308]], "relaxed_in": "r²SCAN", "starting_structure": "a calculated one from the Alexandria database"}, "ground_state": {"method": "r²SCAN", "program": "dft", "energy_above_hull_meV_per_atom": 109}, "notes_on_the_results": {"notes": ["By their coarse meshes of k-points, the list's energies can be several meV off.", "Spins are opposed in all of the Co–Co pairs at 4.40 Å and in none at 5.10 Å. The spins form alternating (001) layers, 4.4 Å apart.", "This is the lowest state found from eight collinear starts. The list's distances and energies, per Co, are from rougher runs with fewer k-points, on the structure relaxed from parallel spins. With the full k-points, and relaxed only where that promised a gain, this state lies 6.7 meV per Co below parallel spins. Relaxing this order promised next to no gain, so its structure is the one to which the parallel start relaxed. The list leaves out further states, from −2.6 up.", "Without a U, the gap in r²SCAN of a compound with moments on an open d shell can be several times too narrow."]}}